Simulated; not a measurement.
{"formula": "HfVGe", "space_group": "I4/mmm", "property": "magnetic moments under pressure", "method": {"name": "r²SCAN, from cells of slightly less and more volume with the shape and atoms relaxed, at 0 K", "program": "dft", "known_error": "In our tests of r²SCAN on three strongly magnetic metals, the net moment's fall with pressure was within 12% of the measured one in two of them, but three times too small in YFe₂, and in 29 crystals whose d ln m/d ln V was 1 or more, another meta-GGA found no magnetic order in half, and typically differed by a factor of two in the rest."}, "notes": ["r²SCAN can give V, Cr or Mn moments that are too large, or that the real metal lacks, and may then make it far too soft. In one test, on ten metals in which a third or more of the atoms were of those elements and had at least 1 μB, three bulk moduli were 24 to 43% below the measured ones, and the rest within 18%.", "The values leave out spin–orbit coupling."], "caution": "The crystal's structure or ground state is in some doubt; see the notes after the results.", "structure": {"cell": {"a": 3.724, "c": 14.387}, "sites": [["Hf", "4e", 0, 0, 0.1769], ["V", "4c", 0, 0.5, 0], ["Ge", "4e", 0, 0, 0.3709]], "relaxed_in": "r²SCAN", "starting_structure": "a calculated one from the Materials Project"}, "values": {"log_moment_slope_with_log_volume": 4.78, "hydrostatic_bulk_modulus_GPa": 140}, "ground_state": {"method": "r²SCAN", "program": "dft", "energy_above_hull_meV_per_atom": 0, "magnetic_order": "antiferromagnetic"}, "notes_on_the_results": {"notes": ["With 2% less and more volume (steps of 0.02 in ln V), and the shape and atoms relaxed, in the same magnetic order, the pressure changes by +2.93 and −2.68 GPa, which is a bulk modulus of 140 GPa. Each 1% of volume changes a by 0.37% and c by 0.26%.", "The integral of the spin density's size, which is 0.45 μB per atom, changes by −9.82% when squeezed and by +9.29% when stretched, so d ln m/d ln V is 4.78.", "The remaining notes are on the crystal's structure and ground state.", "Only some starts reach its moments, and DFT often gives such a metal moments that the real one lacks, so this one's may not be real."]}, "run_times": {"this_property": ["r²SCAN relaxation in a fixed cell, 5 runs (12 atoms, 484 k-points, spin-polarised): from 30 s (2 steps) to 52 s (4 steps) on 16 vCPUs (AMD EPYC), summing to 3.3 min."]}}